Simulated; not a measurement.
{"formula": "In6MoO12", "space_group": "R-3", "property": "band gap under pressure", "method": {"name": "r²SCAN, from cells of slightly less and more volume with the shape and atoms relaxed, at 0 K", "program": "dft", "known_error": "In our tests of r²SCAN on nine mostly stiff crystals without moments, the gap's dE/d ln V was on average 1.0 eV from the measured one and its dE/dP 7 meV per GPa, though a soft crystal's error per GPa can be many times that."}, "notes": ["The remaining notes are on the crystal's structure and ground state.", "The gap in r²SCAN is typically 20 to 30% too narrow, by our tests."], "caution": "Some of these results are doubtful; see the notes after them.", "structure": {"cell": {"a": 9.508, "c": 8.951}, "sites": [["In", "18f", 0.0336, 0.2497, 0.6445], ["Mo", "3a", 0, 0, 0], ["O", "18f", 0.0172, 0.1768, 0.8814], ["O", "18f", 0.0195, 0.2187, 0.3946]], "relaxed_in": "r²SCAN", "starting_structure": "a calculated one from the Alexandria database"}, "values": {"gap_slope_with_pressure_meV_per_GPa": null, "gap_slope_with_log_volume_eV": null, "least_direct_gap_slope_with_log_volume_eV": -3.12, "hydrostatic_bulk_modulus_GPa": 172}, "ground_state": {"method": "r²SCAN", "program": "dft", "energy_above_hull_meV_per_atom": 32, "band_gap_eV": 2.72, "magnetic_order": "none"}, "notes_on_the_results": {"notes": ["With 2% less and more volume (steps of 0.02 in ln V), and the shape and atoms relaxed, the pressure changes by +3.59 and −3.30 GPa, which is a bulk modulus of 172 GPa. Each 1% of volume changes a by 0.36% and c by 0.28%.", "The r²SCAN gap changes by +47 meV when squeezed and by −150 meV when stretched. Those make no single slope, as the bottom of the conduction bands moves to another k-point when stretched. The squeezed side alone gives a dE/d ln V of −2.34 eV and the stretched side −7.49, and neither counts as a result.", "The least direct gap changes by +62 meV when squeezed and by −62 meV when stretched, so its dE/d ln V is −3.12 eV and its dE/dP is 18.1 meV per GPa."]}, "run_times": {"this_property": ["r²SCAN relaxation in a fixed cell, 5 runs (19 atoms, 160 k-points): from 6 s (2 steps) to 17 s (4 steps) on 16 vCPUs, summing to 53 s.", "r²SCAN single point with band energies, 3 runs (19 atoms, 54 k-points, bands at 39 k-points): 5 to 6 s each on 16 vCPUs (AMD EPYC), summing to 16 s.", "Together these used 18 vCPU-minutes."]}}